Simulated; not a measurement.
{"formula": "SiO2", "space_group": "C2/c", "property": "elastic stiffness", "method": {"name": "r²SCAN, from the stresses under strains of about 1% with the atoms relaxed, at 0 K", "program": "dft", "known_error": "In our tests of r²SCAN on semiconductors and insulators without moments, the bulk modulus was typically 6% from the measured one (167 crystals), and the shear modulus 4%, mostly too high (57)."}, "notes": ["The constants are the independent ones, in Voigt's notation, with x along a and y in the plane of a and b.", "The first three moduli are a polycrystal's, as Hill's means of Reuss's and Voigt's bounds, and they give the sound speeds and the Debye temperature. The hydrostatic bulk modulus is a single crystal's, in the limit of zero pressure. The minimum conductivity is Cahill's estimate of what vibrations alone would carry in the same solid fully disordered, at high temperature, and isn't the crystal's.", "An elastically stable crystal can still have unstable vibrations.", "The remaining notes are on the crystal's structure and ground state.", "The gap in r²SCAN is typically 20 to 30% too narrow, by our tests."], "values": {"bulk_modulus_GPa": 26.1, "shear_modulus_GPa": 29.3, "young_modulus_GPa": 63.9, "poisson_ratio": 0.09, "elastically_stable": true, "elastic_constants_GPa": {"C11": 85.5, "C12": 6.8, "C13": 4.9, "C22": 62.0, "C23": -8.6, "C33": 89.1, "C44": 23.0, "C55": 39.1, "C66": 21.8, "C15": 1.8, "C25": -0.3, "C35": 15.0, "C46": 9.4}, "density_g_per_cm3": 2.63, "hydrostatic_bulk_modulus_GPa": 25.1, "bulk_modulus_bounds_GPa": [25.1, 27.0], "shear_modulus_bounds_GPa": [26.2, 32.3], "universal_anisotropy_index": 1.2, "bulk_over_shear_modulus": 0.89, "young_moduli_along_x_y_z_GPa": [84.3, 60.5, 81.9], "linear_compressibilities_along_x_y_z_per_TPa": [9.71, 16.9, 13.2], "longitudinal_sound_speed_km_per_s": 4.98, "transverse_sound_speed_km_per_s": 3.34, "mean_sound_speed_km_per_s": 3.65, "debye_temperature_K": 466, "minimum_lattice_thermal_conductivity_W_per_m_K": 1.2}, "measured": ["Measured on SiO2 (quartz): Debye temperature 567 K (298 K, from elastic constants, from room-temperature elastic data).", "Measured on SiO2 (P3221): Debye temperature 563 K (from elastic constants, acoustic-resonance spectroscopy).", "Measured on SiO2 (α-quartz, P3121): Debye temperature 558 K (low-temperature limit).", "Measured on SiO2 (amorphous): Poisson's ratio 0.167 (298 K).", "Measured on SiO2 (amorphous, vitreous): Poisson's ratio 0.17 (298 K).", "Measured on SiO2 (amorphous): Poisson's ratio 0.17.", "Measured on SiO2 (amorphous): Young's modulus 75 GPa (298 K).", "Measured on SiO2 (amorphous): Young's modulus 70 GPa (bulk).", "Measured on SiO2 (quartz, P3121): Young's modulus 76 GPa (single crystal, whisker, along whisker axis).", "Measured on SiO2 (rutile type, P42/mnm): bulk modulus 306 GPa (single crystal, Brillouin scattering).", "Measured on SiO2 (amorphous): bulk modulus 36.5 GPa (isothermal).", "Measured on SiO2 (amorphous, silica glass): bulk modulus 37 GPa.", "Measured on SiO2 (amorphous, fused quartz glass): density 2.2 g/cm³ (293 K).", "Measured on SiO2 (amorphous, fused quartz fiber): density 2.2 g/cm³.", "Measured on SiO2 (phase not stated): density 2.65 g/cm³ (crystalline).", "Measured on SiO2 (amorphous, fused quartz): longitudinal speed of sound 5968 m/s, or 5.968 km/s.", "Measured on SiO2 (amorphous): longitudinal speed of sound 5970 m/s (fused silica).", "Measured on SiO2 (P42/mnm): mean speed of sound 7.864 km/s (measured elastic constants).", "Measured on SiO2 (amorphous): shear modulus 31.4 GPa (296 K).", "Measured on SiO2 (amorphous, silica glass): shear modulus 31.2 GPa.", "Measured on SiO2 (amorphous, fused quartz): shear modulus 31 GPa (293 K).", "Measured on SiO2 (amorphous, vitreous silica): transverse speed of sound 3750 m/s (ultrasonics).", "Measured on SiO2 (amorphous): transverse speed of sound 3.75 km/s (approximate)."], "structure": {"cell": {"a": 13.793, "b": 4.868, "c": 8.713, "beta": 128.86}, "sites": [["Si", "4e", 0, 0.0315, 0.25], ["Si", "8f", 0.1666, 0.2519, 0.1536], ["O", "8f", 0.0642, 0.2247, 0.1861], ["O", "8f", 0.1056, 0.161, 0.9317], ["O", "8f", 0.212, 0.4331, 0.6869]], "relaxed_in": "r²SCAN", "starting_structure": "a measured one from the Crystallography Open Database"}, "ground_state": {"method": "r²SCAN", "program": "dft", "energy_above_hull_meV_per_atom": 0, "magnetic_order": "none"}, "run_times": {"this_property": ["r²SCAN relaxation in a fixed cell for the elastic constants, 9 runs (18 atoms, 96 k-points): from 4 s (1 step) to 50 s (5 steps) on 16 vCPUs, summing to 3.9 min."]}}